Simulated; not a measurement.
{"formula": "RbAcVS4", "space_group": "P2_1/m", "property": "refractive index and optical absorption", "method": {"name": "r²SCAN+rVV10 by independent particles, moved to HSE06's gap, without excitons, local fields, phonons or spin–orbit coupling", "program": "dft", "known_error": "We have no test on magnets, and in our tests on 54 other crystals with direct gaps over 1.2 eV, it missed the refractive index measured below the gap by 3% on average."}, "notes": ["HSE06 can open a false gap in a magnetic chalcogenide, pnictide or intermetallic compound of V, Cr, Fe, Co or Ni that is really a metal, or make a real gap far too wide: in one of our tests three times the measured one.", "The onsets share the error of HSE06's gap. In our tests on 44 magnetic insulators of 3d metals, HSE06 missed the measured gap, mostly an edge of absorption, by 0.7 eV on average, and was usually too wide.", "The remaining notes are on the crystal's structure and ground state.", "r²SCAN+rVV10 can choose the wrong magnetic order, or give one to a crystal that really has none."], "caution": "Some of these results are doubtful; see the notes after them.", "values": {"refractive_index_at_long_wavelengths": 2.22, "electronic_permittivity": 4.95, "refractive_index_at_589_nm": 2.52, "refractive_index_at_589_nm_by_polarisation": {"at 37° from b": 2.18, "at 40° from c": 2.24, "at 3° from a": 3.05}, "birefringence_at_long_wavelengths": 0.241, "birefringence_at_589_nm": 0.87, "abbe_number": null, "onset_of_direct_absorption_at_1_per_μm_eV": 1.99, "onset_above_band_gap_eV": 0.11, "onset_of_direct_absorption_at_10_per_μm_eV": 2.24, "direct_absorption_at_589_nm_per_μm": 1.8, "efficiency_of_an_ideal_solar_cell_0.5_μm_thick_by_direct_absorption_percent": 21.3}, "structure": {"cell": {"a": 6.892, "b": 6.702, "c": 8.973, "beta": 107.87}, "sites": [["Rb", "2e", 0.2278, 0.25, 0.4356], ["Ac", "2e", 0.2668, 0.25, 0.9481], ["V", "2e", 0.7165, 0.25, 0.8146], ["S", "2e", 0.8902, 0.25, 0.0654], ["S", "2e", 0.8995, 0.25, 0.6554], ["S", "4f", 0.5009, 0.0016, 0.2241]], "relaxed_in": "r²SCAN+rVV10", "starting_structure": "a calculated one from the Alexandria database"}, "ground_state": {"method": "r²SCAN+rVV10", "program": "dft", "energy_above_hull_meV_per_atom": 53, "magnetic_order": "antiferromagnetic"}, "notes_on_the_results": {"notes": ["Every transition is moved up by 1.58 eV, which makes the least direct gap 1.90 eV, as in HSE06. That is also its band gap, to within 0.02 eV.", "The transition across r²SCAN+rVV10's least direct gap is forbidden or nearly so: its Kane energy 2|p|²/m is under 0.01 eV. The first transition at that point whose mean Kane energy is 1 eV or more lies 3.01 eV higher.", "Some polarisation reaches 1 per μm at 1.94 eV, and at 2.57 eV all of them do, a spread of 0.63 eV. The first polarisation lies at 30° from b and the last nearly perpendicular to the ab plane, 66° apart.", "Up to 9 eV, the mean ε₂, smoothed by 0.1 eV, has peaks of 2.5 at 2.4 eV and 6.1 at 5.7 eV.", "Light of 589 nm lies above the direct gap, so the index there is the real part of a complex one, which we haven't tested and which can change fast with the wavelength. The mean index doesn't rise from 656 nm to 486, where it is 2.44 and 2.02, so it has no Abbe number.", "Sunlight (AM1.5G) offers 17.3 mA/cm² above the band gap of 1.89 eV, of which a film 500 nm thick on a mirror, with no reflection at its front, absorbs 14.6. With only the radiative loss of a perfect absorber with that gap, a film's efficiency would be 21.3%. That is as uncertain as the absorption near the edge.", "The shift exceeds the gap that it corrects, so the strength of the absorption near the edge is uncertain. Where that absorption is strong, the index is uncertain too, even at long wavelengths. In a magnet one shift for all transitions is crude, and those within an ion's own shell, which colour many such crystals, are missing. Its magnetic order, with its orbitals, has less symmetry than the given structure, and so adds to any difference between polarisations. Domains, or warmth, would average that part out.", "The remaining notes are on the crystal's structure and ground state.", "The ground state's band edges weren't searched for again with spin–orbit coupling, so its gap with that may be too wide.", "Calculated moments can open a gap as narrow as this crystal's in one that is really a metal, as r²SCAN's do in TaSe₂, though a real gap may also be wider."]}, "run_times": {"this_property": ["HSE06 single point with band energies (28 atoms, 6 k-points, bands at 3 k-points, spin-polarised): 1.9 min on 32 vCPUs (Intel Xeon).", "r²SCAN+rVV10 single point with independent-particle optics, 2 runs (28 atoms, 60 k-points, spin-polarised): 80 s (1 k-point for the optics, 104 empty bands) and 51 min (208 empty bands, k·p interpolation between the k-points) on 16 vCPUs (AMD EPYC).", "Together these used 15 vCPU-hours."]}}